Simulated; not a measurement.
{"formula": "K2SbO2(PO4)", "space_group": "Pnma", "property": "electric field gradients and quadrupole couplings", "method": {"name": "r²SCAN", "program": "dft", "known_error": "In our tests on 74 crystals, 83 quadrupole couplings of various elements lay typically 10% from the measured ones, and within 25% four times in five, though small ones can be far off."}, "notes": ["The gradients are for atoms at rest. Vzz is the tensor's principal value of largest size. A coupling is the size of eQVzz/h, for the isotope's tabulated quadrupole moment Q (Stone, IAEA, INDC(NDS)-0833, 2021). A site's number counts its element's sites in the structure's order.", "Spin–orbit coupling is left out, which can move the gradients at and beside Sb. In our tests it moved some heavy elements' by next to nothing, and Bi's in Bi₂Se₃ by over half.", "The remaining notes are on the crystal's structure and ground state.", "The gap in r²SCAN is typically 20 to 30% too narrow, by our tests."], "caution": "Some of these results are doubtful; see the notes after them.", "structure": {"cell": {"a": 9.422, "b": 5.909, "c": 11.027}, "sites": [["K", "4c", 0.1165, 0.25, 0.3405], ["K", "4c", 0.1724, 0.25, 0.6936], ["Sb", "4a", 0, 0, 0], ["P", "4c", 0.3046, 0.25, 0.0104], ["O", "4c", 0.0009, 0.25, 0.1177], ["O", "4c", 0.3286, 0.25, 0.1454], ["O", "4c", 0.4339, 0.25, 0.9305], ["O", "4c", 0.4659, 0.25, 0.6176], ["O", "8d", 0.2114, 0.0351, 0.9727]], "relaxed_in": "r²SCAN", "starting_structure": "a measured one from the Crystallography Open Database"}, "values": {"sites": {"K1": {"Vzz_1e21_V_per_m2": 2.39, "asymmetry": 0.97, "isotope": "39K", "quadrupole_coupling_size_MHz": 3.49, "highest_NQR_line_MHz": 2.0}, "K2": {"Vzz_1e21_V_per_m2": -1.6, "asymmetry": 0.06, "isotope": "39K", "quadrupole_coupling_size_MHz": 2.33, "highest_NQR_line_MHz": 1.17}, "Sb": {"Vzz_1e21_V_per_m2": -12.6, "asymmetry": 0.83, "Vzz_axis": "at 34° to its shortest bond (to O)", "isotope": "121Sb", "quadrupole_coupling_size_MHz": 165, "highest_NQR_line_MHz": 44.9}, "P": {"Vzz_1e21_V_per_m2": -5.71, "asymmetry": 0.76}, "O1": {"Vzz_1e21_V_per_m2": -10.5, "asymmetry": 0.86, "isotope": "17O", "quadrupole_coupling_size_MHz": 6.52, "highest_NQR_line_MHz": 1.77}, "O2": {"Vzz_1e21_V_per_m2": 7.61, "asymmetry": 0.21, "isotope": "17O", "quadrupole_coupling_size_MHz": 4.71, "highest_NQR_line_MHz": 1.4}, "O3": {"Vzz_1e21_V_per_m2": 7.63, "asymmetry": 0.14, "isotope": "17O", "quadrupole_coupling_size_MHz": 4.73, "highest_NQR_line_MHz": 1.41}, "O4": {"Vzz_1e21_V_per_m2": -10.2, "asymmetry": 0.8, "isotope": "17O", "quadrupole_coupling_size_MHz": 6.31, "highest_NQR_line_MHz": 1.72}, "O5": {"Vzz_1e21_V_per_m2": 10.6, "asymmetry": 0.58, "isotope": "17O", "quadrupole_coupling_size_MHz": 6.55, "highest_NQR_line_MHz": 1.86}}}, "ground_state": {"method": "r²SCAN", "program": "dft", "energy_above_hull_meV_per_atom": 0, "magnetic_order": "none"}, "notes_on_the_results": {"notes": ["By Löwdin's projections, Sb's p orbital along the axis of Vzz holds 0.59 electrons, and the two across it 0.58 each on average. These counts move charge from anions to cations, so they compare only between sites with like neighbours, and to about 0.03 electron. In our tests an imbalance of under 0.2 electron followed the gradient poorly.", "Where the asymmetry is near 1, Vzz's sign and axis say little."]}, "run_times": {"this_property": ["r²SCAN single point with electric field gradients (40 atoms, 72 k-points): 16 s on 16 vCPUs (AMD EPYC).", "r²SCAN single point (40 atoms, 72 k-points): 25 s on 16 vCPUs (AMD EPYC).", "Together these used 11 vCPU-minutes."]}}